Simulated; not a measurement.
{"formula": "Mg0.75Cu0.25O", "space_group": "Fm-3m", "property": "random alloy", "of": {"alloy": "Mg1-xCuxO", "x": 0.25}, "method": {"name": "r²SCAN on a special quasirandom cell of 64 atoms, at 0 K and without the entropy of mixing; the gap is HSE06's without spin–orbit coupling, from that cell's highest filled level to its lowest empty one", "program": "The DFT code, and icet 4.0 for the arrangement", "known_error": "In our tests on nine magnetic oxides of copper, HSE06's gap was always wider than the measured one, by 1.4 eV on average."}, "notes": ["The gap is that of one small arrangement, whose outermost levels may lie on a few atoms, so it can differ in a larger cell.", "The cell's spins were started in the antiferromagnetic order that was found for CuO. No other start was tried, so a lower state may exist, and a real alloy's spins may be disordered. The mixing energy is taken from each end member's own lowest state, which for MgO has no moments.", "Without a U, r²SCAN's gap in a compound with moments on an open d shell can be several times too narrow, or missing.", "HSE06 can hold up the moments of an open d shell, and open a false gap in a compound that is really a metal, or make a real gap far too wide.", "r²SCAN can choose the wrong magnetic order for an end member, or give one to a crystal that really has none.", "The distances are means over each shared site's 6 nearest atoms.", "The formation energy is relative to hcp Mg, fcc Cu and O₂ molecules."], "caution": "Some of these results are doubtful; see the notes after them.", "structure": {"cell": {"a": 4.219}, "sites": [[{"Mg": 0.75, "Cu": 0.25}, "4a", 0, 0, 0], ["O", "4b", 0.5, 0.5, 0.5]], "relaxed_in": "r²SCAN", "starting_structure": "one between the relaxed MgO and CuO, both begun in the structure of MgO, which is a measured one from the Crystallography Open Database"}, "values": {"band_gap_eV": 3.06, "mixing_energy_meV_per_atom": 13.6, "interaction_parameter_eV_per_shared_site": 0.145, "formation_energy_eV_per_atom": -2.365, "net_spin_moment_μB_per_atom": 0.0, "mean_sizes_of_spin_moments_in_atomic_spheres_μB": {"Cu": 0.66, "O": 0.05}, "density_g_per_cm3": 4.44, "volume_Å3_per_atom": 9.37, "volume_above_vegards_law_percent": 1.0, "mean_nearest_neighbour_distances_Å": {"Mg–O": 2.1, "Cu–O": 2.13}}, "ground_state": {"method": "r²SCAN", "program": "dft", "energy_above_hull_meV_per_atom": 58}, "notes_on_the_results": {"notes": ["By a learned potential, CuO would distort in this structure and gain 95 meV per atom. Its energy and volume leave that out, while the alloy's cell was free to distort, so the mixing energy may be too low, and the departure from Vegard's law may be the distortion's.", "Among measured and predicted phases the hull is of MgO (Fm-3m) and CuO (C2/c), and lies 44 meV per atom below the end members in this structure, from which the mixing energy is taken.", "The search for the arrangement kept half of the Cu atoms on the sites of each direction of spin, as a random alloy has them on average.", "The structure is the supercell's average, in MgO's symmetry, and the atoms lie up to 0.22 Å from its sites. A learned potential took the relaxation's first steps, and DFT finished it.", "Another structure of this formula, one from the Materials Project in space group Pm-3m, lies 27 meV per atom below the crystal. That structure has a formation energy of −2.391 eV per atom and 9.3 Å³ per atom, and is listed with 8 atoms in its primitive cell. On its own mesh of k-points, that structure's gap is zero in r²SCAN (a full calculation may find another magnetic order, and a gap that differs by about 1 eV)."]}, "run_times": {"this_property": ["r²SCAN single point, 2 runs (2 atoms): 5 s (8×8×8 k-mesh, spin-polarised) and 6 s (2,000 k-points) on 4 vCPUs (Intel Xeon).", "r²SCAN single point (64 atoms, 144 k-points, spin-polarised): 11 min on 16 vCPUs (Intel Xeon).", "r²SCAN relaxation (2 atoms, 8×8×8 k-mesh, 4 steps): 5 s on 4 vCPUs (Intel Xeon).", "r²SCAN relaxation (64 atoms, 75 k-points, spin-polarised, 5 steps): 16 min on 16 vCPUs (Intel Xeon).", "r²SCAN single point with band energies, 2 runs (2 atoms, 8×8×8 k-mesh): 3 s (bands at 2 k-points) and 6 s (bands at 108 k-points) on 4 vCPUs (Intel Xeon).", "r²SCAN single point with band energies, 2 runs (64 atoms, 144 k-points, spin-polarised): 15 min (bands at 14 k-points) and 25 min (bands at 149 k-points) on 16 vCPUs (Intel Xeon).", "The learned potential PET-MAD, first guess at the structure, which DFT may not use (2 atoms): 9 s on 4 vCPUs (AMD EPYC).", "r²SCAN single point, 10 runs: from 4 s (2 atoms, 10×10×10 k-mesh, light settings) to 9 s (8 atoms, 256 k-points, spin-polarised, light settings) on 4 vCPUs (Intel Xeon), summing to 68 s.", "r²SCAN single point (8 atoms, 3,456 k-points, spin-polarised): 7 s on 16 vCPUs (AMD EPYC).", "r²SCAN relaxation, 5 runs (2 atoms): from 9 s (17×17×17 k-mesh, 4 steps) to 18 s (24×24×24 k-mesh, spin-polarised, 2 steps) on 4 vCPUs (Intel Xeon), summing to 65 s.", "r²SCAN relaxation (8 atoms, 486 k-points, spin-polarised, 7 steps): 14 s on 16 vCPUs (Intel Xeon).", "r²SCAN single point with band energies (8 atoms, 3,456 k-points, bands at 270 k-points, spin-polarised): 9 s on 16 vCPUs (AMD EPYC).", "The learned potential PET-OMat, relaxations of the shaken end members, with the choice of their supercell (64 atoms): 2.1 min on 4 vCPUs (AMD EPYC).", "icet and the learned potential PET-OMat, search for a special quasirandom structure, and its relaxation to start DFT from, 2 runs (64 atoms): 46 to 68 s each on 4 vCPUs (AMD EPYC).", "r²SCAN relaxation, unconverged (64 atoms, 75 k-points, spin-polarised, 6 steps): 20 min on 16 vCPUs (Intel Xeon).", "HSE06 single point (64 atoms, 12 k-points, spin-polarised): 9.4 min on 32 vCPUs (Intel Xeon).", "Together these used 29 vCPU-hours.", "Its runs, timed or not, include those on its pure end members."]}}